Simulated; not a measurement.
{"formula": "KNiIrF6", "space_group": "Imma", "property": "magnetic ground state among collinear orders", "method": {"name": "r²SCAN+U (U = 2.4 eV on Ni)", "program": "dft", "known_error": "On oxides and halides with a U in our tests, it told rightly whether a magnet has a net moment or is an antiferromagnet in 158 of 184, missed measured ordered moments by 0.3 μB on average, and gave an order to 10 of 11 that really have none. Its competing phases and elements may have used any of our builds. Put on one zero, their energies agreed within 0.13 meV per atom in nine of ten, but about one magnetic run in fifty ended in another state."}, "notes": ["The moments are spins alone, and a site's is that within a sphere whose radius is about 0.4 of its atom's shortest bond.", "The values with spin–orbit coupling rest on a further run, with no atom moved and the spins started along c. All the others leave it out.", "In our tests on five chlorides and bromides, the gap in r²SCAN with a U was up to 1.5 eV too narrow. We have tested no fluoride, whose gap may be several eV too narrow.", "With spin–orbit coupling a gap in r²SCAN+U is usually too narrow, so it needn't be nearer the real one than the gap without."], "caution": "Some of these results are doubtful; see the notes after them.", "values": {"magnetic_order": "antiferromagnetic", "kind_of_order_is_decided_in_this_method": true, "net_moment_μB_per_formula_unit": 0.0, "site_moments_μB": {"Ni": [1.73, -1.73]}, "with_spin_orbit": {"sizes_of_spin_moments_μB": {"Ni": 1.73}}, "without_it_on_the_same_k_points": {"sizes_of_spin_moments_μB": {"Ni": 1.73}}, "list_of_orders": [{"order": "the ground state's order (spins opposed in all of the Ni–Ni pairs at 3.64 Å, all at 6.28 Å and none at 7.11 Å)", "energy_meV_per_magnetic_atom": -7.3}, {"order": "spins opposed in all of the Ni–Ni pairs at 3.64 Å, half at 6.28 Å and all at 7.11 Å", "energy_meV_per_magnetic_atom": -6.8}, {"order": "spins opposed in all of the Ni–Ni pairs at 3.64 Å, none at 6.28 Å and none at 7.11 Å", "energy_meV_per_magnetic_atom": -6.3}, {"order": "spins opposed in half of the Ni–Ni pairs at 3.64 Å, half at 6.28 Å and all at 7.11 Å", "energy_meV_per_magnetic_atom": -3.1}, {"order": "parallel spins", "energy_meV_per_magnetic_atom": 0}]}, "structure": {"cell": {"a": 7.109, "b": 7.284, "c": 10.345}, "sites": [["K", "4e", 0, 0.25, 0.6672], ["Ni", "4a", 0, 0, 0], ["Ir", "4c", 0.25, 0.25, 0.25], ["F", "4e", 0, 0.25, 0.341], ["F", "4e", 0, 0.25, 0.9336], ["F", "16j", 0.2057, 0.0375, 0.1309]], "relaxed_in": "r²SCAN+U (U = 2.4 eV on Ni)", "starting_structure": "a calculated one from the Alexandria database"}, "ground_state": {"method": "r²SCAN+U", "program": "dft", "energy_above_hull_meV_per_atom": 61}, "notes_on_the_results": {"notes": ["By their coarse meshes of k-points, the list's energies can be several meV off.", "Spins are opposed in all of the Ni–Ni pairs at 3.64 Å. The spins form alternating (011) layers, 3.0 Å apart.", "This is the lowest state found from ten collinear starts. The list's distances and energies, per Ni, are from rougher runs with fewer k-points, on the structure relaxed from parallel spins. With the full k-points, and relaxed only where that promised a gain, this state lies 7.3 meV per Ni below parallel spins. Relaxing this order promised next to no gain, so its structure is the one to which the parallel start relaxed. The list leaves out further states, from −3.1 up."]}}